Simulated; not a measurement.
{"formula": "KAg2SbS4", "space_group": "I-42m", "property": "vacancy", "of": {"defect": "Ag vacancy", "charge": 0}, "method": {"name": "r²SCAN+rVV10 supercell, relaxed in a fixed cell", "program": "dft", "known_error": "In 25 pure metals the vacancy's energy was 0.3 eV from the measured one on average and up to 1.1 eV off, and five vacancies other than O's in compounds with a gap were 0.2 to 1.1 eV too low; no alloy or metallic compound was checked, and of magnetic compounds only two oxides, whose O vacancies were 0.3 and 0.9 eV too high."}, "notes": ["It is in a supercell of 64 atoms that repeats every 12.8 Å.", "In the compound the chemical potential of Ag is at most its element's, and wherever it is lower, the vacancy costs less by as much.", "This functional tends to spread holes that may really be localised, with a distortion and a deep level, and no starting structure was made to localise a single one.", "Only the neutral defect was calculated, though in a crystal with a gap a charged one may cost less.", "The values leave out spin–orbit coupling.", "The remaining notes are on the crystal's structure and ground state.", "r²SCAN+rVV10 puts Cu's and Ag's filled d levels too high, so such a compound's gap is typically 0.6 to 1.1 eV too narrow, and can close."], "values": {"formation_energy_with_its_atom_put_in_its_element_eV": 0.45, "the_same_with_no_atom_moved_eV": 0.59, "element_as": "fcc Ag (space group Fm-3m)", "change_of_net_moment_muB": null}, "structure": {"cell": {"a": 6.865, "c": 8.349}, "sites": [["K", "2a", 0, 0, 0], ["Ag", "4d", 0, 0.5, 0.25], ["Sb", "2b", 0, 0, 0.5], ["S", "8i", 0.1996, 0.1996, 0.3409]], "relaxed_in": "r²SCAN+rVV10", "starting_structure": "a measured one from the Crystallography Open Database"}, "ground_state": {"method": "r²SCAN+rVV10", "program": "dft", "energy_above_hull_meV_per_atom": 8, "magnetic_order": "none"}, "notes_on_the_results": {"notes": ["Relaxing moves the nearest atoms: 4 S by 0.01 Å inwards. The distances that shorten by 0.4 Å or more, to under 3.6 Å, are 4 Ag–Ag from 4.17 to 3.18 Å.", "It has no moment in this cell, where both spins share an odd number of electrons equally, though a lone vacancy would have at least one unpaired. The crystal's gap in r²SCAN+rVV10 is 0.59 eV, and the vacancy leaves 1.0 holes in the valence band or near it. Electrons or holes crowd the band of so small a cell, and an estimate of that, 0.10 eV, has been taken off the energy.", "A learned potential (PET-OMat) gave DFT its first guess. It finds the crystal itself ready to distort, which may be its own error, so it didn't look for other minima, and one may be lower. From the undistorted crystal, DFT reached the same energy."]}, "run_times": {"this_property": ["The learned potential PET-OMat, relaxations of a supercell with a vacancy (63 atoms, 1 defect position): 63 s on 16 vCPUs (AMD EPYC).", "r²SCAN+rVV10 relaxation in a fixed cell, 3 runs (2×2×2 k-mesh): from 37 s (64 atoms, 8 steps) to 59 s (63 atoms, 11 steps) on 16 vCPUs (AMD EPYC), summing to 2.2 min.", "r²SCAN+rVV10 single point, 6 runs (63 atoms): from 16 s (2×2×2 k-mesh) to 51 s (3×3×3 k-mesh) on 16 vCPUs (AMD EPYC), summing to 3.0 min.", "r²SCAN+rVV10 single point (8 atoms, 4×4×4 k-mesh): 5 s on 4 vCPUs (AMD EPYC 9R45).", "Together these used 1.7 vCPU-hours.", "Its runs, timed or not, include those on the perfect crystal, but not any shared ones behind its element's energy."]}}